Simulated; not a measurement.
{"formula": "LiAgPb2F6", "space_group": "R-3", "property": "Bader charges", "method": {"name": "r²SCAN, with Bader's analysis of the density", "program": "our DFT code", "known_error": "In our tests on over 100 crystals, our DFT code's and VASP's mean charges of an element differed by 0.01 e in the median, and by about 0.3 e at most, in perchlorates, where our DFT code's match a calculation with all the electrons."}, "notes": ["A Bader charge is not an oxidation state: in a salt it's usually smaller, and in an alloy it also counts how the atoms share the space.", "Our own script averages the atoms' charges, and gives any maximum of the density on a bond between two like atoms of a non-metal or metalloid to those atoms.", "The values leave out spin–orbit coupling.", "The remaining notes are on the crystal's structure and ground state.", "r²SCAN puts Cu's and Ag's filled d levels too high, so such a compound's gap is typically 1 to 2 eV too narrow, and can close.", "With spin–orbit coupling a gap in r²SCAN is usually too narrow, so it needn't be nearer the real one than the gap without."], "structure": {"cell": {"a": 6.245, "c": 13.021}, "sites": [["Li", "3a", 0, 0, 0], ["Ag", "3b", 0, 0, 0.5], ["Pb", "6c", 0, 0, 0.2324], ["F", "18f", 0.0329, 0.2672, 0.0961]], "relaxed_in": "r²SCAN", "starting_structure": "a calculated one from the Alexandria database"}, "values": {"mean_charges_e": {"Li": 0.92, "Ag": 0.75, "Pb": 1.57, "F": -0.8}, "mean_basin_volumes_Å3": {"Li": 2.9, "Ag": 18.8, "Pb": 22.1, "F": 13.5}}, "ground_state": {"method": "r²SCAN", "program": "our DFT code", "energy_above_hull_meV_per_atom": 30, "magnetic_order": "none"}, "notes_on_the_results": {"notes": ["The remaining notes are on the crystal's structure and ground state.", "The crystal's relaxation began in space group P-1 with 10 atoms in the primitive cell, and ended within 0.03 Å of the higher symmetry of space group R-3."]}, "run_times": {"this_property": ["Our DFT code, r²SCAN single point with Bader charges (10 atoms, 7×7×7 k-mesh): 23 s on 4 vCPUs (Intel Xeon)."]}}